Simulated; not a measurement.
{"material": "amorphous Fe₇₂B₁₉Ti₉", "nominal_atomic_percent": {"B": 19.0, "Fe": 72.0, "Ti": 9.0}, "how_its_cells_were_made": "The learned potential PET-OMat-S 1.0 cooled 4 melts of about 100 atoms (starting temperature 2600 to 3000 K) at 71 to 83 K/ps, with its pressure corrected to DFT's, to 45% of their starting temperature, and then to 300 K in a few ps. VASP, in r²SCAN at one k-point, with collinear spin from a ferromagnetic start, then relaxed each glass's atoms and volume at 0 K. So fast a quench leaves more disorder than a real glass has, and the composition may really crystallise or unmix.", "cell": "Number 2 of 4. One cell's values scatter about the glass's.", "atoms_in_the_cell": {"B": 20, "Fe": 74, "Ti": 9}, "structure": {"method": "A learned potential's quench, relaxed in r²SCAN by VASP.", "cubic_cell_side_angstrom": 10.418, "positions_angstrom": {"B": [[4.61, 0.31, 1.94], [3.74, 4.29, 0.65], [0.55, 9.04, 8.5], [1.07, 7.56, 9.24], [2.46, 5.99, 6.91], [5.78, 8.92, 7.47], [2.51, 9.48, 6.17], [1.38, 2.89, 5.96], [0.15, 5.84, 1.98], [8.53, 9.97, 5.58], [7.94, 6.32, 3.9], [9.33, 2.2, 3.1], [8.86, 2.56, 7.19], [1.26, 4.82, 2.93], [6.15, 6.72, 0.36], [2.93, 0.96, 9.18], [3.93, 6.54, 7.59], [8.31, 6.5, 7.47], [7.99, 3.62, 6.23], [7.36, 9.08, 2.35]], "Fe": [[3.52, 8.94, 1.61], [8.95, 1.7, 1.07], [0.5, 6.43, 7.47], [2.58, 9.33, 4.02], [0.34, 2.25, 7.76], [2.4, 8.09, 7.7], [9.15, 4.64, 8.03], [5.39, 9.4, 3.54], [7.94, 10.17, 10.2], [5.91, 4.41, 0.67], [7.63, 8.32, 6.68], [4.0, 0.42, 5.34], [2.02, 7.49, 5.44], [9.8, 5.29, 3.82], [5.96, 6.45, 7.24], [0.62, 1.05, 2.74], [5.97, 4.1, 5.64], [10.02, 4.04, 5.91], [1.24, 9.36, 1.91], [0.96, 3.03, 3.93], [8.68, 1.96, 9.09], [1.57, 7.01, 3.14], [2.85, 0.81, 0.83], [4.35, 8.33, 6.06], [4.1, 10.26, 7.73], [7.49, 5.91, 9.44], [6.25, 10.06, 5.76], [1.73, 0.9, 5.34], [2.49, 3.06, 9.66], [5.16, 2.0, 6.68], [5.76, 8.73, 1.04], [4.64, 2.35, 9.11], [6.65, 2.03, 10.31], [2.01, 2.91, 1.62], [10.35, 9.43, 4.1], [4.08, 4.34, 7.39], [4.65, 2.44, 1.37], [4.17, 6.35, 1.17], [9.25, 7.79, 8.63], [4.92, 0.15, 10.15], [0.22, 3.44, 9.95], [6.62, 0.54, 1.72], [2.31, 9.41, 9.76], [4.03, 7.19, 3.47], [1.87, 5.1, 1.0], [2.86, 2.13, 7.33], [8.32, 3.86, 10.37], [6.54, 7.15, 2.55], [6.84, 8.3, 9.06], [4.06, 5.71, 5.39], [8.0, 0.61, 3.7], [7.9, 8.53, 4.24], [7.27, 2.91, 2.14], [10.07, 3.73, 1.87], [10.26, 8.74, 0.09], [8.06, 7.81, 0.61], [1.65, 5.07, 5.1], [2.46, 5.86, 9.16], [3.42, 3.1, 5.14], [7.41, 1.67, 6.02], [6.49, 0.53, 8.22], [7.87, 5.55, 5.8], [1.55, 4.23, 7.57], [3.1, 1.28, 3.22], [9.45, 7.52, 2.62], [1.57, 0.19, 7.7], [4.93, 5.53, 9.32], [3.4, 4.43, 3.04], [0.32, 9.08, 6.38], [6.12, 7.0, 4.89], [1.83, 7.36, 0.75], [5.85, 4.81, 3.31], [8.2, 3.49, 4.18], [9.22, 9.89, 1.93]], "Ti": [[9.85, 1.42, 5.34], [9.82, 7.05, 5.35], [5.63, 1.9, 3.89], [0.49, 0.84, 10.19], [4.37, 8.02, 9.36], [10.12, 5.95, 10.18], [6.7, 3.63, 8.17], [8.12, 5.43, 1.77], [9.12, 10.37, 7.78]]}}, "density": {"method": "The volume that VASP's r²SCAN gave after the learned potential's quench.", "known_error": "Against 31 measured amorphous metals it was 3% high on average, and its root-mean-square error in a change was 9%.", "g_per_cm3": 7.02}}